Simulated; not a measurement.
{"formula": "Ca3Au2Al9", "space_group": "Immm", "property": "orbital make-up of the electronic states", "method": {"name": "r²SCAN, with Löwdin's projections of the states", "program": "our DFT code", "known_error": "In our tests on 61 crystals, our DFT code and VASP agreed within 0.05 eV on a centre and 1 point on a share nine times in ten, but another choice of orbitals often changes a share by 10 to 60% of itself, and typically moves a centre by 0.1 eV, or by 0.3 for an early metal's d and 0.7 for a metal's p."}, "notes": ["Our DFT code projects the states on free atoms' orbitals, made orthogonal by Löwdin's method, and our own script averages over energy, so counts and shares are approximate.", "A shell's centre is the mean energy of the middle 80% of its filled states, over all its element's atoms, and its marks are the means around their 10% and 90% points. Its count includes its share of the bonds, so a formally empty shell has one too.", "Energies are from the Fermi level, and states are counted down to −12 eV, or −17 for Al 3p. A shell may have gaps between its marks, so its centre is a mean and needn't be a level. Weight in a distant band can pull a mark far out, and the centre too.", "Densities of states are of both spins, and are converged to about 5%, except beside narrow peaks and in dips. Those at the Fermi level are averaged over about 0.1 eV, so beside a steep edge they take in its tail.", "The rest of the states lies in shells that aren't named, such as most elements' outer s, or in no orbital, as between the atoms. Most metals' empty p shells aren't projected on, so their neighbours' counts and shares take in part of that weight.", "The empty d shell of Ca is projected on for the shares, and not for the counts.", "The d shell of Ca is wide enough to take in part of the neighbours' states, so its weight at the Fermi level can be too high.", "These states are calculated without spin–orbit coupling, which would split Au 5d."], "structure": {"cell": {"a": 4.347, "b": 10.173, "c": 12.567}, "sites": [["Ca", "2a", 0, 0, 0], ["Ca", "4i", 0, 0, 0.3086], ["Au", "4h", 0, 0.2111, 0.5], ["Al", "2d", 0.5, 0, 0.5], ["Al", "8l", 0, 0.2821, 0.1312], ["Al", "8l", 0, 0.3688, 0.3372]], "relaxed_in": "r²SCAN", "starting_structure": "a calculated one from the Alexandria database"}, "values": {"filled_shells": {"Au 5d": {"electrons_per_atom": 9.6, "centre_eV": -5.8, "lower_mark_eV": -6.8, "upper_mark_eV": -4.2}, "Al 3p": {"electrons_per_atom": 2.5, "centre_eV": -3.13, "lower_mark_eV": -7.2, "upper_mark_eV": -0.7}}, "states_at_the_fermi_level_per_eV_per_atom": 0.34, "mean_states_per_eV_per_atom_in_ranges_from_the_fermi_level": {"−1.5 to 0 eV": 0.38, "−0.3 to 0 eV": 0.32, "0 to 0.3 eV": 0.33, "0 to 1.5 eV": 0.31}, "shares_at_the_fermi_level_percent": {"Al 3p": 49, "Ca 3d": 27, "Au 5d": 3, "the rest": 21}, "states_at_the_fermi_level_per_eV_per_atom_of_its_element": {"Ca 3d": 0.43, "Au 5d": 0.074, "Al 3p": 0.26}}, "ground_state": {"method": "r²SCAN", "program": "our DFT code", "energy_above_hull_meV_per_atom": 66, "magnetic_order": "none"}, "notes_on_the_results": {"notes": ["Within 1.5 eV of the Fermi level the density of states, per eV and atom and averaged over about 0.1 eV, is highest (0.52) at the lower end of that range. Within 1.5 eV of the Fermi level it is lowest (0.24) at +0.55 eV."]}, "run_times": {"this_property": ["Our DFT code, r²SCAN single point with density of states, 2 runs (14 atoms, 9×9×9 k-mesh, 17×17×17 k-mesh for the density of states): 57 to 67 s each on 16 vCPUs (AMD EPYC).", "Of these, the runs added for the analysis of the shells (methods run: r²SCAN) used 18 vCPU-minutes.", "Of these, the runs added for the analysis of the Fermi level (methods run: r²SCAN) used 15 vCPU-minutes.", "A calculation may also rest on runs that weren't added for it."]}}